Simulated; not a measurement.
{"formula": "Sr3Ta2MoO9", "space_group": "P-3m1", "property": "electric field gradients and quadrupole couplings", "method": {"name": "r²SCAN+U (U = 2.7 eV on Mo)", "program": "dft", "known_error": "In our tests on 74 crystals, none a known magnet or with a U, 83 quadrupole couplings lay typically 10% from the measured ones, but small ones can be far off, and in four salts with nearly degenerate d orbitals Fe's Mössbauer splittings were mostly 1.6 to 3 times too large."}, "notes": ["The gradients are for atoms at rest. Vzz is the tensor's principal value of largest size. A coupling is the size of eQVzz/h, for the isotope's tabulated quadrupole moment Q (Stone, IAEA, INDC(NDS)-0833, 2021). A site's number counts its element's sites in the structure's order.", "Spin–orbit coupling is left out, which can move the gradients at and beside Ta. In our tests it moved some heavy elements' by next to nothing, and Bi's in Bi₂Se₃ by over half.", "The gradients are those of the magnetic state, whose order, uneven filling of the orbitals or slight distortion can give a site a gradient or an asymmetry that the structure's symmetry forbids. Where it makes a site's atoms differ, the largest is given. An NQR line leaves out the hyperfine field of that order, which would split it.", "The remaining notes are on the crystal's structure and ground state.", "r²SCAN+U can choose the wrong magnetic order, or give one to a crystal that really has none."], "caution": "Some of these results are doubtful; see the notes after them.", "structure": {"cell": {"a": 5.712, "c": 7.02}, "sites": [["Sr", "1a", 0, 0, 0], ["Sr", "2d", "1/3", "2/3", 0.3404], ["Ta", "2d", "1/3", "2/3", 0.8318], ["Mo", "1b", 0, 0, 0.5], ["O", "3e", 0.5, 0, 0], ["O", "6i", 0.1702, 0.8298, 0.6741]], "relaxed_in": "r²SCAN+U (U = 2.7 eV on Mo)", "starting_structure": "a calculated one from the Alexandria database"}, "values": {"sites": {"Sr1": {"Vzz_1e21_V_per_m2": -0.73, "asymmetry": 0.0, "isotope": "87Sr", "quadrupole_coupling_size_MHz": 5.38, "highest_NQR_line_MHz": 0.896}, "Sr2": {"Vzz_1e21_V_per_m2": 0.5, "asymmetry": 0.0, "isotope": "87Sr", "quadrupole_coupling_size_MHz": 3.7, "highest_NQR_line_MHz": 0.617}, "Ta": {"Vzz_1e21_V_per_m2": 1.16, "asymmetry": 0.0, "isotope": "181Ta", "quadrupole_coupling_size_MHz": 88.8, "highest_NQR_line_MHz": 19.0}, "Mo": {"Vzz_1e21_V_per_m2": -0.48, "asymmetry": 0.0, "isotope": "95Mo", "quadrupole_coupling_size_MHz": 0.255, "highest_NQR_line_MHz": 0.077}, "O1": {"Vzz_1e21_V_per_m2": 0.79, "asymmetry": 0.17, "Vzz_axis": "at 23° to its shortest bond (to Ta)", "isotope": "17O", "quadrupole_coupling_size_MHz": 0.488, "highest_NQR_line_MHz": 0.146}, "O2": {"Vzz_1e21_V_per_m2": 1.56, "asymmetry": 0.02, "Vzz_axis": "along its bonds to Mo and Ta", "isotope": "17O", "quadrupole_coupling_size_MHz": 0.967, "highest_NQR_line_MHz": 0.29}}}, "ground_state": {"method": "r²SCAN+U", "program": "dft", "energy_above_hull_meV_per_atom": 84, "magnetic_order": "ferromagnetic"}, "notes_on_the_results": {"notes": ["By Löwdin's projections, O1's p orbital along the axis of Vzz holds 1.64 electrons, and the two across it 1.68 each on average; O2's p orbital along the axis of Vzz holds 1.62 electrons, and the two across it 1.69 each on average. These counts move charge from anions to cations, so they compare only between sites with like neighbours, and to about 0.03 electron. In our tests an imbalance of under 0.2 electron followed the gradient poorly.", "At Sr1, Sr2, Ta and Mo, a coarser mesh of k-points may change the gradient by up to a quarter, or by 0.04 × 10²¹ V/m² where it is small.", "The remaining notes are on the crystal's structure and ground state.", "The lowest calculated mixture of competing phases rests on the fitted energy of Mo, with which that metal's compounds are usually off by 0.1 eV for each of its atoms, and seldom by over 0.3. Alloys and other metal-rich compounds of Mo are left out in r²SCAN+U, and one of them might lower the mixture.", "The Mo ions lie on a symmetry axis and, by a rough count from the net moment, may have their d level partly filled, and no run started from a Jahn–Teller distortion that alternates from ion to ion. So r²SCAN+U could have missed a gap that needs such a distortion, or an order of the orbitals or charges.", "The electrons with a U may settle in several states, and this is the lowest that a search found in this cell.", "The ground state's Fermi level lies about 0.9 eV above a gap of about 1.1 eV, with 1 electron between them for every 15 atoms.", "The crystal comes out as a metal with its U, which suits insulators: a U favours moments, and an order of charges or orbitals that would open a gap can be missed."]}, "run_times": {"this_property": ["r²SCAN+U single point with electric field gradients, 2 runs (15 atoms, spin-polarised): 22 s (525 k-points) and 37 s (972 k-points) on 16 vCPUs (AMD EPYC).", "r²SCAN+U single point (15 atoms, 525 k-points, spin-polarised): 26 s on 16 vCPUs (AMD EPYC).", "Together these used 23 vCPU-minutes."]}}